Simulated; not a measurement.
{"formula": "Mg4FeRh5", "space_group": "P4/mmm", "property": "orbital make-up of the electronic states", "method": {"name": "r²SCAN, with Löwdin's projections of the states", "program": "our DFT code", "known_error": "In our tests on 61 crystals, our DFT code and VASP agreed within 0.05 eV on a centre and 1 point on a share nine times in ten, but another choice of orbitals often changes a share by 10 to 60% of itself, and typically moves a centre by 0.1 eV, or by 0.3 for an early metal's d and 0.7 for a metal's p."}, "notes": ["Our DFT code projects the states on free atoms' orbitals, made orthogonal by Löwdin's method, and our own script averages over energy, so counts and shares are approximate.", "A shell's centre is the mean energy of the middle 80% of its filled states, over all its element's atoms, and its marks are the means around their 10% and 90% points. Its count includes its share of the bonds, so a formally empty shell has one too.", "Energies are from the Fermi level, and states are counted down to −12 eV. A shell may have gaps between its marks, so its centre is a mean and needn't be a level. Weight in a distant band can pull a mark far out, and the centre too.", "Densities of states are of both spins, and are converged to about 5%, except beside narrow peaks and in dips. Those at the Fermi level are averaged over about 0.1 eV, so beside a steep edge they take in its tail.", "The rest of the states lies in shells that aren't named, such as most elements' outer s, or in no orbital, as between the atoms. Most metals' empty p shells aren't projected on, so their neighbours' counts and shares take in part of that weight.", "The remaining notes are on the crystal's structure and ground state.", "r²SCAN puts the magnetic metals Cr, Fe and Co too low in energy beside many of their compounds, so one that has been made can seem unstable, most of all where that element is among its competing phases.", "r²SCAN can give a metal moments that are too large, or that the real one lacks, and can choose the wrong order."], "values": {"filled_shells": {"Fe 3d": {"electrons_per_atom": 6.4, "centre_eV": -3.72, "lower_mark_eV": -5.2, "upper_mark_eV": -1.3}, "Rh 4d": {"electrons_per_atom": 8.8, "centre_eV": -1.98, "lower_mark_eV": -3.8, "upper_mark_eV": -0.6}}, "states_at_the_fermi_level_per_eV_per_atom": 0.36, "mean_states_per_eV_per_atom_in_ranges_from_the_fermi_level": {"−1.5 to 0 eV": 1.31, "−0.3 to 0 eV": 0.46, "0 to 0.3 eV": 0.37, "0 to 1.5 eV": 0.4}, "shares_at_the_fermi_level_percent": {"Rh 4d": 58, "Fe 3d": 4, "the rest": 38}, "states_at_the_fermi_level_per_eV_per_atom_of_its_element": {"Fe 3d": 0.14, "Rh 4d": 0.42}}, "structure": {"cell": {"a": 3.065, "c": 15.384}, "sites": [["Mg", "2g", 0, 0, 0.1975], ["Mg", "2g", 0, 0, 0.3987], ["Fe", "1a", 0, 0, 0], ["Rh", "1d", 0.5, 0.5, 0.5], ["Rh", "2h", 0.5, 0.5, 0.0921], ["Rh", "2h", 0.5, 0.5, 0.2972]], "relaxed_in": "r²SCAN", "starting_structure": "a calculated one from the Alexandria database"}, "ground_state": {"method": "r²SCAN", "program": "our DFT code", "energy_above_hull_meV_per_atom": 3, "magnetic_order": "ferromagnetic"}, "notes_on_the_results": {"notes": ["Within 1.5 eV of the Fermi level the density of states, per eV and atom and averaged over about 0.1 eV, is highest (2.00) at −0.90 eV. Within 1.5 eV of the Fermi level it is lowest (0.31) at +0.60 eV."]}, "run_times": {"this_property": ["Our DFT code, r²SCAN single point with density of states (10 atoms, 432 k-points, 2,205-point k-mesh for the density of states, spin-polarised): 37 s on 16 vCPUs (AMD EPYC)."]}}